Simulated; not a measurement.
{"formula": "Rb2Ni2PoO6", "space_group": "C2/m", "property": "electric field gradients and quadrupole couplings", "method": {"name": "r²SCAN+U (U = 2.4 eV on Ni)", "program": "our DFT code", "known_error": "In our tests on 74 crystals, none a known magnet or with a U, 83 quadrupole couplings lay typically 10% from the measured ones, but small ones can be far off, and in four salts with nearly degenerate d orbitals Fe's Mössbauer splittings were mostly 1.6 to 3 times too large."}, "notes": ["The gradients are for atoms at rest. Vzz is the tensor's principal value of largest size. A coupling is the size of eQVzz/h, for the isotope's tabulated quadrupole moment Q (Stone, IAEA, INDC(NDS)-0833, 2021). A site's number counts its element's sites in the structure's order.", "Spin–orbit coupling is left out, which can move the gradients at and beside Po. In our tests it moved some heavy elements' by next to nothing, and Bi's in Bi₂Se₃ by over half.", "The gradient at Ni is less sure than the known error says. In our repeats of gradients over 0.3 × 10²¹ V/m² that passed our other checks, our DFT code's and VASP's sizes differed by over a quarter at 17 of 48 sites of Ni and 12 of 44 of Ir, against 4% of all others.", "We haven't compared a gradient at Po with measurement, so the known error doesn't cover it.", "The gradients are those of the magnetic state, whose order, uneven filling of the orbitals or slight distortion can give a site a gradient or an asymmetry that the structure's symmetry forbids. Where it makes a site's atoms differ, the largest is given. An NQR line leaves out the hyperfine field of that order, which would split it.", "The remaining notes are on the crystal's structure and ground state.", "Nearly all the compounds of Po from which the hull is built are copies of like elements' compounds, so a missing competing phase is likelier than usual.", "In our tests on oxides of divalent Mn or Ni, the gap in r²SCAN with a U was mostly too narrow, by up to 1.8 eV.", "r²SCAN+U can choose the wrong magnetic order, or give one to a crystal that really has none."], "structure": {"cell": {"a": 5.43, "b": 9.412, "c": 6.858, "beta": 108.22}, "sites": [["Rb", "4g", 0, 0.1707, 0], ["Ni", "4h", 0, 0.3337, 0.5], ["Po", "2c", 0, 0, 0.5], ["O", "4i", 0.2634, 0, 0.3375], ["O", "8j", 0.2259, 0.1638, 0.6649]], "relaxed_in": "r²SCAN+U (U = 2.4 eV on Ni)", "starting_structure": "a guess, made by putting other elements into another crystal's structure, with its cell estimated from like compounds, by learned potentials and a fit to DFT's volumes"}, "values": {"sites": {"Rb": {"Vzz_1e21_V_per_m2": -12.7, "asymmetry": 0.2, "Vzz_axis": "at 38° to its shortest bond (to O)", "isotope": "87Rb", "quadrupole_coupling_size_MHz": 40.9, "highest_NQR_line_MHz": 20.6}, "Ni": {"Vzz_1e21_V_per_m2": 0.66, "asymmetry": 0.23, "isotope": "61Ni", "quadrupole_coupling_size_MHz": 2.6, "highest_NQR_line_MHz": 1.31}, "Po": {"Vzz_1e21_V_per_m2": 10.6, "asymmetry": 0.08}, "O1": {"Vzz_1e21_V_per_m2": 10.2, "asymmetry": 0.22, "isotope": "17O", "quadrupole_coupling_size_MHz": 6.29, "highest_NQR_line_MHz": 1.87}, "O2": {"Vzz_1e21_V_per_m2": 9.91, "asymmetry": 0.18, "isotope": "17O", "quadrupole_coupling_size_MHz": 6.13, "highest_NQR_line_MHz": 1.83}}}, "ground_state": {"method": "r²SCAN+U", "program": "our DFT code", "energy_above_hull_meV_per_atom": 5, "magnetic_order": "antiferromagnetic"}, "run_times": {"this_property": ["Our DFT code, r²SCAN+U single point with electric field gradients (22 atoms, 147 k-points, spin-polarised): 50 s on 16 vCPUs (Intel Xeon)."]}}